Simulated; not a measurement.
{"formula": "In2S3", "space_group": "R-3c", "property": "Seebeck coefficient against doping and temperature", "of": {"carriers": "electrons"}, "method": {"name": "Boltzmann equation at a constant relaxation time, on HSE06's bands with spin–orbit coupling, as our own script fitted them to its levels and r²SCAN's", "program": "The DFT code and BoltzTraP2 26.3.1"}, "notes": ["BoltzTraP2 interpolated the bands from 166 k-points that symmetry leaves distinct, and misses further points near the edges by about 4 meV.", "Each mass is that of one parabolic band with as many electrons and the same conductivity or Seebeck coefficient.", "The values without an axis are for grains of all orientations side by side.", "While one sign of carrier conducts, the coefficient depends on how the relaxation time changes with energy, and not on its length. The second set of values has scattering in proportion to the density of states, which in doped crystals missed measurements by more, nearly always falling short, and sometimes had the wrong sign.", "The highest power factor is sought among the dopings of 10¹⁷ to 10²¹ per cm³ that give the coefficient the carriers' own sign, and leave the Fermi level within 0.5 eV of the gap.", "Doping only moves the Fermi level in the static crystal's bands, which is crude at 10²¹ per cm³. Phonon drag and polarons are left out, and whether the crystal can be so doped or so heated isn't calculated.", "The remaining notes are on the crystal's structure and ground state.", "The measured crystal that matches it was made under high pressure, and may be only metastable at normal pressure.", "A real form can lie above another if it is made at high pressure or temperature. DFT can also misrank two forms, as r²SCAN puts rutile above anatase, and hcp Co above bcc."], "caution": "Some of these results are doubtful; see the notes after them.", "values": {"net_doping_per_cm3": [1e+18, 1e+19, 1e+20, 1e+21], "seebeck_coefficient_microvolt_per_K": {"300 K": [-215, -71, null, null], "600 K": [-302, -129, null, null], "900 K": [-357, -174, null, null]}, "seebeck_coefficient_with_scattering_by_density_of_states_microvolt_per_K": {"300 K": [-169, -42, null, null], "600 K": [-250, -85, null, null], "900 K": [-300, -121, null, null]}, "seebeck_coefficient_by_axis_microvolt_per_K": {"a": {"300 K": [-215, -71, null, null], "600 K": [-303, -129, null, null], "900 K": [-357, -174, null, null]}, "c": {"300 K": [-215, -71, null, null], "600 K": [-302, -128, null, null], "900 K": [-356, -173, null, null]}}, "conductivity_over_relaxation_time_1e18_per_ohm_m_s": {"300 K": [0.25, 2.3, null, null], "600 K": [0.23, 2.2, null, null], "900 K": [0.22, 2.1, null, null]}, "conductivity_over_relaxation_time_by_axis_1e18_per_ohm_m_s": {"a": {"300 K": [0.24, 2.2, null, null], "600 K": [0.23, 2.2, null, null], "900 K": [0.22, 2.1, null, null]}, "c": {"300 K": [0.25, 2.3, null, null], "600 K": [0.23, 2.2, null, null], "900 K": [0.22, 2.1, null, null]}}, "undoped_seebeck_coefficient_microvolt_per_K": {"900 K": -623}, "undoped_seebeck_coefficient_with_scattering_by_density_of_states_microvolt_per_K": {"900 K": -706}, "undoped_seebeck_coefficient_by_axis_microvolt_per_K": {"a": {"900 K": -633}, "c": {"900 K": -604}}, "undoped_conductivity_over_relaxation_time_1e18_per_ohm_m_s": {"900 K": 0.0021}, "undoped_conductivity_over_relaxation_time_by_axis_1e18_per_ohm_m_s": {"a": {"900 K": 0.002}, "c": {"900 K": 0.0021}}, "undoped_carriers_of_each_sign_per_cm3": {"900 K": 8700000000000000.0}, "fermi_level_above_the_conduction_band_bottom_eV": {"300 K": [0.01, 0.14, null, null], "600 K": [-0.05, 0.12, null, null], "900 K": [-0.12, 0.09, null, null]}, "conductivity_mass_in_electron_masses": {"300 K": [0.11, 0.12, null, null], "600 K": [0.12, 0.13, null, null], "900 K": [0.13, 0.14, null, null]}, "seebeck_mass_in_electron_masses": {"300 K": [0.11, 0.11, null, null], "600 K": [0.11, 0.12, null, null], "900 K": [0.11, 0.12, null, null]}, "highest_power_factor_over_relaxation_time_1e10_W_per_m_K2_s": {"300 K": 1.3, "600 K": 3.6, "900 K": 6.5}, "doping_at_that_power_factor_per_cm3": {"300 K": 3e+18, "600 K": 9e+18, "900 K": 2e+19}, "seebeck_coefficient_at_that_power_factor_microvolt_per_K": {"300 K": -132, "600 K": -134, "900 K": -137}, "gap_of_these_bands_eV": 1.4}, "structure": {"cell": {"a": 6.6, "c": 17.729}, "sites": [["In", "12c", 0, 0, 0.1456], ["S", "18e", 0.2996, 0, 0.25]], "relaxed_in": "r²SCAN", "starting_structure": "a measured one from the Crystallography Open Database"}, "ground_state": {"method": "r²SCAN", "program": "dft", "energy_above_hull_meV_per_atom": 21, "magnetic_order": "none"}, "notes_on_the_results": {"notes": ["The bands are r²SCAN's, corrected by a fit to HSE06's own levels at 52 k-points. Near the edges the fit misses a point that is left out of it by about 4 meV, on average.", "The bands have a gap of 1.40 eV, against a gap of 1.01 eV in r²SCAN with spin–orbit coupling.", "Within 0.3 eV of their bottom, the conduction bands have minima at Γ (one valley).", "The undoped values hang on the gap, and the coefficient above all on the assumption that electrons and holes have the same relaxation time. At 900 K they hold only for a perfect crystal, since a real one's defects can outnumber so few carriers. At 900 K the coefficient can be tens of μV/K off, since the sums count no state over 18 kT from the Fermi level. At 300 and 600 K the gap is too wide for the sums to give them.", "A null Seebeck coefficient at one doping is where the Fermi level would lie over 0.5 eV beyond the gap, which wasn't calculated.", "The remaining notes are on the crystal's structure and ground state.", "The crystal lies 21 meV per atom above another structure of this formula, a measured one (COD 4000813) in space group I4_1/amd.", "At its size, the gap in r²SCAN is typically 20 to 40% too narrow, by our tests, and can be under half the real one."], "on_the_method": {"known_error": "In our only tests with gaps over 1 eV in r²SCAN, on three oxides and TiCoSb, whose gaps reach 2.2 eV, it fell short of all 14 measured coefficients, typically by a third."}}, "run_times": {"this_property": ["r²SCAN+SOC single point with band energies, 4 runs (10 atoms, 50 k-points): from 7 s (bands at 32 k-points) to 15 s (bands at 117 k-points) on 16 vCPUs (AMD EPYC), summing to 39 s.", "r²SCAN+SOC single point with band energies (10 atoms, 50 k-points, bands at 4 k-points): 11 s on 4 vCPUs (AMD EPYC).", "Gaussian-process model of a hybrid's correction to the bands, 3 runs: 1 to 2 s each on 4 vCPUs (AMD EPYC), summing to 5 s.", "HSE06+SOC single point with band energies, 2 runs (10 atoms, 16 k-points, light settings): 80 s (bands at 20 k-points) and 1.9 min (bands at 28 k-points) on 16 vCPUs (AMD EPYC).", "BoltzTraP2, band interpolation and Boltzmann transport (10 atoms, 10 bands, 166 irreducible k-points): 11 s on 4 vCPUs (AMD EPYC).", "BoltzTraP2, band interpolation and search for valleys (10 atoms, 10 bands, 166 irreducible k-points): 8 s on 4 vCPUs (AMD EPYC).", "Together these used 64 vCPU-minutes."]}}